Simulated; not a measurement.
{"material": "amorphous Si₉₂Na₈ oxide", "family": "silicate glasses and oxynitrides", "design": {"base": "Si", "second": "Na", "second_percent": 8, "third": null, "third_percent": 0, "fourth": null, "fourth_percent": 0, "nitrogen": 0}, "nominal_atomic_percent": {"Na": 2.78, "O": 65.28, "Si": 31.94}, "method": "One cell of this glass, which learned potentials quenched from the melt and DFT then relaxed. One cell's values scatter about the glass's. Springs kept the hot anions from pairing. So fast a quench leaves more disorder than a real glass has, and the composition may really crystallise or unmix. VASP then calculated the cells in r²SCAN+rVV10 at one k-point, without spin. A cell counts as relaxed if no force is over 0.15 eV/Å. A learned potential proposes how the ions follow a strain or a field, and directions in which it slides are pinned. That can leave one cell's modulus a fifth too high. The moduli are Voigt's averages, an upper bound. Neighbours are counted within 1.32 times the cation's usual distance to its three nearest anions, and their means are over the cations. The mean bond length averages each kind of bond's median. The formation energy is from the elements' crystals and molecules, whose runs had their own cutoff and k-meshes, with no correction. The electrons' responses are plain r²SCAN's. The spectrum is of independent electrons on a finer mesh, with the empty bands raised by HSE06's shift. Tauc's line is fitted where α is 30,000 to 200,000 per cm, and no gap is given where it ends well below the cells' lowest transitions. The index is at 633 nm, from ε∞ in a finite field, with that spectrum's dispersion.", "check_against_measurements": {"summary": "Against measurements on dense films and bulk glasses of oxides and oxynitrides, this method's mean error, and its root-mean-square error in a change, were: density 1% low and 5% (45 cases); Young's modulus 18% low and 21% (29 cases); index 1% high and 3% (34 cases); dielectric constant κ 3% low and 37% (76 cases); Tauc gap 13% low and 23% (31 cases, and 1 with no value). Over amorphous materials of all sorts, they were 1% high and 2% for 50 bond lengths, and 1% high and 13% for 53 coordination numbers. No formation energy or thermal conductivity was compared.", "properties": {"density": {"bar": "met", "least_change_taken_as_resolved": "12%"}, "Young's modulus": {"bar": "missed, with an error in a change of 21% (23% among films), against a bar of 11% and 64% for predicting no change", "least_change_taken_as_resolved": "26%"}, "refractive index": {"bar": "missed, with an error in a change of 4.1% among films, against a bar of 3.5% and 19% for predicting no change", "least_change_taken_as_resolved": "7%"}, "dielectric constant κ": {"bar": "missed, with an error in a change of 37% (45% among films), against a bar of 15% and 90% for predicting no change", "least_change_taken_as_resolved": "57%"}, "Tauc gap": {"bar": "missed, with an error in a change of 23%, against a bar of 9% and 39% for predicting no change", "least_change_taken_as_resolved": "26%"}, "mean bond length": {"bar": "missed, with an error in a change of 2.7% among films, against a bar of 2% and 22% for predicting no change", "least_change_taken_as_resolved": "4%"}, "mean coordination number": {"bar": "missed, with an error in a change of 13% (15% among films), against a bar of 10% and 69% for predicting no change", "least_change_taken_as_resolved": "17%"}}}, "atoms_in_the_cell": {"Na": 2, "O": 65, "Si": 32}, "density_g_per_cm3": 2.416, "youngs_modulus_gpa": 80.245, "mean_coordination": 4.029, "mean_bond_length_angstrom": 1.686, "formation_energy_ev_per_atom": -2.953, "static_dielectric_constant": 4.583, "refractive_index": 1.504, "tauc_gap_ev": 7.487, "bulk_modulus_gpa": 44.787, "shear_modulus_gpa": 33.397, "electronic_dielectric_constant": 2.236, "hse06_gap_between_levels_at_gamma_ev": 5.457, "failures": [], "structure_from_the_learned_potential": {"cubic_cell_side_angstrom": 11.119, "positions_angstrom": {"Na": [[9.267, 0.68, 2.876], [9.567, 2.543, 8.038]], "O": [[3.624, 7.074, 9.403], [9.921, 0.598, 7.242], [7.691, 1.444, 9.488], [3.021, 5.039, 0.05], [2.01, 8.983, 4.661], [3.765, 0.185, 0.083], [10.196, 7.395, 1.266], [8.305, 5.337, 8.838], [4.738, 6.061, 7.416], [6.599, 10.759, 10.99], [5.505, 0.303, 2.058], [3.229, 6.095, 5.378], [7.293, 3.833, 10.627], [10.1, 2.161, 1.59], [2.768, 0.534, 8.857], [11.053, 3.146, 5.806], [2.017, 2.593, 4.217], [7.968, 9.83, 9.041], [4.598, 1.334, 7.088], [3.984, 10.445, 4.004], [1.964, 1.717, 6.687], [10.654, 4.071, 3.421], [0.199, 0.708, 4.921], [3.08, 10.449, 6.555], [8.165, 6.735, 2.691], [1.049, 0.481, 10.895], [5.478, 5.712, 2.022], [4.43, 8.428, 5.632], [4.516, 1.835, 3.902], [6.729, 3.924, 3.647], [8.649, 9.26, 2.241], [1.031, 7.649, 8.178], [6.547, 2.939, 6.11], [3.871, 7.453, 0.733], [6.129, 8.267, 1.935], [8.937, 10.655, 4.935], [8.454, 7.667, 7.625], [10.813, 8.443, 3.609], [11.001, 9.964, 1.44], [9.413, 11.068, 10.791], [3.154, 2.918, 1.832], [1.979, 5.335, 7.387], [0.179, 9.377, 9.992], [2.522, 2.548, 10.53], [5.57, 1.986, 11.032], [8.74, 2.389, 4.458], [5.812, 3.093, 8.595], [7.933, 6.399, 0.132], [7.207, 8.705, 4.301], [8.71, 4.511, 5.434], [7.067, 9.743, 6.64], [10.935, 9.485, 6.047], [3.963, 7.482, 3.263], [5.887, 5.899, 9.787], [10.455, 5.756, 7.461], [0.633, 7.01, 5.641], [0.883, 4.002, 1.101], [9.548, 4.796, 1.266], [4.04, 3.778, 6.659], [6.454, 0.12, 4.502], [4.104, 4.305, 3.742], [1.433, 7.145, 10.748], [5.716, 6.161, 4.611], [5.97, 8.169, 8.457], [10.101, 7.092, 9.641]], "Si": [[10.254, 10.974, 5.923], [5.125, 0.379, 3.615], [10.219, 8.751, 2.153], [1.055, 2.01, 5.391], [9.005, 6.278, 1.347], [10.948, 10.556, 11.036], [9.908, 3.587, 4.739], [4.872, 7.237, 1.947], [4.361, 7.065, 4.772], [7.435, 10.092, 5.119], [0.426, 7.832, 9.677], [0.787, 6.428, 7.135], [7.362, 8.838, 7.937], [2.361, 3.645, 0.6], [5.54, 4.989, 3.473], [7.547, 3.425, 4.947], [7.355, 5.371, 10.164], [2.958, 6.623, 10.81], [5.26, 2.804, 7.1], [6.579, 2.573, 9.927], [3.093, 0.745, 7.308], [2.527, 0.928, 10.402], [10.563, 3.621, 1.806], [7.946, 11.041, 10.089], [3.393, 2.896, 3.425], [9.318, 6.497, 8.352], [5.324, 0.48, 0.471], [7.506, 8.224, 2.796], [5.086, 6.856, 8.769], [3.476, 5.289, 6.75], [0.518, 8.491, 4.998], [3.369, 9.603, 5.228]]}}, "structure_relaxed_by_dft": {"cubic_cell_side_angstrom": 11.091, "positions_angstrom": {"Na": [[9.211, 0.685, 2.855], [9.65, 2.519, 8.166]], "O": [[3.585, 7.091, 9.377], [9.941, 0.597, 7.259], [7.67, 1.441, 9.468], [3.009, 5.038, 0.049], [2.016, 8.929, 4.645], [3.748, 0.168, 0.107], [10.163, 7.404, 1.247], [8.226, 5.352, 8.807], [4.708, 6.013, 7.417], [6.575, 10.719, 10.961], [5.504, 0.31, 2.063], [3.218, 6.059, 5.367], [7.265, 3.831, 10.61], [10.016, 2.151, 1.507], [2.791, 0.51, 8.841], [11.037, 3.156, 5.805], [2.009, 2.607, 4.213], [7.948, 9.792, 9.021], [4.611, 1.302, 7.055], [4.013, 10.39, 4.012], [1.978, 1.711, 6.683], [10.647, 4.006, 3.386], [0.212, 0.708, 4.918], [3.062, 10.398, 6.543], [8.15, 6.741, 2.697], [1.05, 0.503, 10.862], [5.492, 5.711, 1.994], [4.428, 8.376, 5.646], [4.488, 1.828, 3.906], [6.731, 3.893, 3.597], [8.628, 9.272, 2.234], [1.015, 7.609, 8.149], [6.531, 2.941, 6.075], [3.839, 7.452, 0.74], [6.115, 8.272, 1.917], [8.934, 10.63, 4.949], [8.422, 7.66, 7.557], [10.776, 8.425, 3.604], [10.993, 9.958, 1.443], [9.388, 11.034, 10.765], [3.134, 2.9, 1.82], [1.947, 5.279, 7.368], [0.189, 9.365, 9.963], [2.549, 2.548, 10.475], [5.543, 1.977, 11.003], [8.736, 2.367, 4.454], [5.794, 3.086, 8.566], [7.899, 6.401, 0.139], [7.178, 8.71, 4.293], [8.696, 4.524, 5.375], [7.02, 9.754, 6.631], [10.928, 9.451, 6.049], [3.977, 7.45, 3.265], [5.825, 5.896, 9.804], [10.398, 5.719, 7.446], [0.614, 6.962, 5.617], [0.866, 3.963, 1.051], [9.525, 4.802, 1.268], [4.022, 3.742, 6.624], [6.466, 0.166, 4.492], [4.103, 4.302, 3.707], [1.396, 7.122, 10.727], [5.723, 6.117, 4.606], [5.947, 8.139, 8.427], [10.04, 7.092, 9.602]], "Si": [[10.253, 10.944, 5.931], [5.122, 0.385, 3.618], [10.196, 8.751, 2.148], [1.064, 2.013, 5.394], [8.979, 6.281, 1.345], [10.926, 10.545, 11.008], [9.897, 3.575, 4.722], [4.866, 7.231, 1.931], [4.367, 7.02, 4.773], [7.421, 10.093, 5.116], [0.404, 7.816, 9.646], [0.762, 6.382, 7.113], [7.328, 8.821, 7.905], [2.361, 3.634, 0.582], [5.547, 4.969, 3.439], [7.54, 3.415, 4.915], [7.302, 5.373, 10.152], [2.929, 6.623, 10.784], [5.253, 2.784, 7.069], [6.556, 2.571, 9.902], [3.103, 0.723, 7.29], [2.535, 0.924, 10.374], [10.522, 3.595, 1.767], [7.923, 11.006, 10.064], [3.38, 2.896, 3.413], [9.26, 6.49, 8.312], [5.309, 0.472, 0.479], [7.486, 8.232, 2.789], [5.046, 6.841, 8.753], [3.449, 5.245, 6.737], [0.519, 8.453, 4.987], [3.372, 9.549, 5.223]]}}, "run_times": ["melt and quench on the learned potential PET-MAD-S 1.6 (with VASP's single points, to correct its pressure), 5 runs (99 to 102 atoms): 5,640 to 6,461 s each on 4 vCPUs (AMD EPYC, Intel Xeon).", "r²SCAN+rVV10 relaxation in VASP, 6 runs (99 to 102 atoms): 532 to 1,196 s each on 16 vCPUs (AMD EPYC, Intel Xeon).", "r²SCAN response to a field in VASP, 4 runs (99 to 102 atoms): 819 to 2,212 s each on 16 vCPUs (AMD EPYC, Intel Xeon).", "r²SCAN response to a field in VASP (again, by damped steps, as the Born charges had missed their sum rule), 2 runs (99 atoms): 817 to 1,059 s each on 16 vCPUs (Intel Xeon).", "r²SCAN+rVV10 force constants in VASP, 4 runs (99 to 102 atoms): 806 to 1,652 s each on 16 vCPUs (AMD EPYC).", "r²SCAN+rVV10 elastic constants in VASP, 6 runs (99 to 102 atoms): 1,448 to 2,539 s each on 16 vCPUs (AMD EPYC, Intel Xeon).", "HSE06 levels in VASP, 4 runs (99 to 102 atoms): 99 to 182 s each on 16 vCPUs (AMD EPYC, Intel Xeon).", "r²SCAN optical spectrum in VASP, 4 runs (99 to 102 atoms): 503 to 611 s each on 16 vCPUs (AMD EPYC).", "melt and quench on the learned potential PET-MAD-S 1.6 (102 atoms): 3,331 s on 4 vCPUs (Intel Xeon)."]}